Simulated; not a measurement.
{"material": "amorphous Si₅₁Mg₄₉ oxide", "family": "silicate glasses and oxynitrides", "design": {"base": "Si", "second": "Mg", "second_percent": 49, "third": null, "third_percent": 0, "fourth": null, "fourth_percent": 0, "nitrogen": 0}, "nominal_atomic_percent": {"Mg": 19.52, "O": 60.16, "Si": 20.32}, "method": "One cell of this glass, which learned potentials quenched from the melt and DFT then relaxed. One cell's values scatter about the glass's. Springs kept the hot anions from pairing. So fast a quench leaves more disorder than a real glass has, and the composition may really crystallise or unmix. VASP then calculated the cells in r²SCAN+rVV10 at one k-point, without spin. A learned potential proposes how the ions follow a strain or a field, and directions in which it slides are pinned. That can leave one cell's modulus a fifth too high. The moduli are Voigt's averages, an upper bound. Neighbours are counted within 1.32 times the cation's usual distance to its three nearest anions, and their means are over the cations. The mean bond length averages each kind of bond's median. The formation energy is from the elements' crystals and molecules, with no correction. The electrons' responses are plain r²SCAN's. The spectrum is of independent electrons on a finer mesh, with the empty bands raised by HSE06's shift. Tauc's line is fitted where α is 30,000 to 200,000 per cm, and no gap is given where it ends well below the cells' lowest transitions. The index is at 633 nm, from ε∞ in a finite field, with that spectrum's dispersion.", "check_against_measurements": {"summary": "Against measurements on dense films and bulk glasses of oxides and oxynitrides, this method's mean error, and its root-mean-square error in a change, were: density 1% low and 5% (45 cases); Young's modulus 18% low and 21% (29 cases); index 1% high and 3% (34 cases); dielectric constant κ 3% low and 37% (76 cases); Tauc gap 13% low and 23% (31 cases, and 1 with no value). Over amorphous materials of all sorts, they were 1% high and 2% for 50 bond lengths, and 1% high and 13% for 53 coordination numbers. No formation energy or thermal conductivity was compared.", "properties": {"density": {"bar": "met", "least_change_taken_as_resolved": "12%"}, "Young's modulus": {"bar": "missed, with an error in a change of 21% (23% among films), against a bar of 11% and 64% for predicting no change", "least_change_taken_as_resolved": "26%"}, "refractive index": {"bar": "missed, with an error in a change of 4.1% among films, against a bar of 3.5% and 19% for predicting no change", "least_change_taken_as_resolved": "7%"}, "dielectric constant κ": {"bar": "missed, with an error in a change of 37% (45% among films), against a bar of 15% and 90% for predicting no change", "least_change_taken_as_resolved": "57%"}, "Tauc gap": {"bar": "missed, with an error in a change of 23%, against a bar of 9% and 39% for predicting no change", "least_change_taken_as_resolved": "26%"}, "mean bond length": {"bar": "missed, with an error in a change of 2.7% among films, against a bar of 2% and 22% for predicting no change", "least_change_taken_as_resolved": "4%"}, "mean coordination number": {"bar": "missed, with an error in a change of 13% (15% among films), against a bar of 10% and 69% for predicting no change", "least_change_taken_as_resolved": "17%"}}}, "atoms_in_the_cell": {"Mg": 20, "O": 60, "Si": 20}, "density_g_per_cm3": 2.761, "youngs_modulus_gpa": 99.078, "mean_coordination": 4.475, "mean_bond_length_angstrom": 1.856, "formation_energy_ev_per_atom": -2.988, "static_dielectric_constant": 6.741, "refractive_index": 1.585, "tauc_gap_ev": 5.78, "bulk_modulus_gpa": 71.552, "shear_modulus_gpa": 39.031, "electronic_dielectric_constant": 2.478, "hse06_gap_between_levels_at_gamma_ev": 5.425, "failures": [], "structure_from_the_learned_potential": {"cubic_cell_side_angstrom": 10.683, "positions_angstrom": {"Mg": [[0.3, 9.132, 9.367], [9.98, 0.587, 0.036], [2.175, 5.859, 5.606], [8.475, 2.693, 8.271], [1.988, 4.535, 2.497], [5.523, 0.847, 9.278], [0.641, 0.305, 7.015], [2.917, 6.744, 10.396], [4.583, 0.405, 3.358], [0.631, 3.171, 10.366], [4.984, 6.911, 6.473], [3.982, 1.921, 0.683], [8.728, 8.377, 0.562], [7.479, 5.813, 7.627], [3.878, 9.568, 0.865], [6.433, 8.642, 2.91], [5.077, 3.735, 7.39], [3.268, 7.753, 3.141], [7.288, 5.942, 1.263], [3.136, 1.855, 6.264]], "O": [[0.723, 1.717, 0.996], [0.589, 4.208, 5.716], [7.059, 7.385, 10.578], [3.112, 3.614, 7.177], [2.978, 7.183, 6.944], [0.735, 0.411, 9.262], [1.575, 7.263, 4.37], [9.62, 2.562, 4.557], [10.56, 9.474, 0.667], [8.996, 9.6, 9.574], [0.618, 6.311, 7.048], [3.439, 0.312, 10.134], [4.494, 6.905, 4.506], [9.125, 4.626, 7.505], [3.191, 5.096, 9.366], [4.568, 1.548, 4.949], [7.53, 8.637, 4.607], [0.851, 4.781, 0.705], [1.217, 2.767, 3.321], [9.428, 2.655, 10.064], [8.155, 9.355, 7.179], [2.173, 8.722, 1.69], [0.77, 0.006, 2.922], [0.218, 5.642, 2.931], [7.167, 6.453, 5.858], [3.06, 1.049, 2.231], [10.408, 8.291, 2.843], [5.682, 0.629, 0.699], [7.281, 3.782, 0.437], [7.35, 6.78, 3.054], [5.201, 1.764, 7.373], [5.335, 4.894, 2.955], [5.931, 7.021, 8.215], [2.598, 0.603, 7.609], [4.597, 9.205, 2.712], [6.629, 4.269, 8.605], [2.341, 2.528, 9.526], [5.064, 2.743, 9.912], [3.027, 4.75, 4.22], [8.765, 0.135, 5.088], [6.504, 0.659, 3.18], [7.252, 2.186, 5.823], [8.284, 1.37, 1.226], [0.773, 8.991, 7.335], [6.303, 9.483, 9.103], [5.412, 5.212, 0.345], [7.562, 9.57, 1.577], [1.527, 7.586, 9.273], [1.287, 1.605, 5.596], [3.511, 3.635, 1.488], [5.133, 4.845, 5.832], [4.442, 8.067, 10.309], [6.208, 10.43, 5.908], [9.508, 6.819, 4.761], [7.498, 0.957, 8.711], [3.324, 6.191, 1.703], [9.238, 6.36, 0.894], [9.342, 3.869, 1.795], [0.819, 4.099, 8.419], [9.606, 1.647, 7.021]], "Si": [[4.379, 4.961, 1.618], [7.894, 7.002, 4.567], [2.299, 0.873, 9.14], [8.592, 2.893, 0.758], [0.107, 7.054, 3.798], [6.017, 3.984, 10.085], [4.565, 5.271, 4.382], [7.783, 10.053, 8.622], [0.525, 2.778, 4.837], [5.824, 1.331, 5.945], [1.478, 1.373, 2.372], [0.719, 9.302, 2.033], [10.678, 4.81, 7.177], [5.882, 7.909, 9.583], [10.212, 5.248, 1.482], [8.801, 1.665, 5.617], [2.479, 3.933, 8.601], [7.684, 9.797, 5.699], [1.574, 7.607, 7.638], [6.964, 0.387, 1.688]]}}, "structure_relaxed_by_dft": {"cubic_cell_side_angstrom": 10.649, "positions_angstrom": {"Mg": [[0.289, 9.096, 9.337], [9.934, 0.586, 0.015], [2.194, 5.814, 5.614], [8.437, 2.699, 8.236], [1.995, 4.535, 2.489], [5.494, 0.831, 9.25], [0.628, 0.298, 6.976], [2.894, 6.715, 10.381], [4.573, 0.419, 3.344], [0.628, 3.165, 10.319], [4.991, 6.9, 6.453], [3.969, 1.909, 0.674], [8.69, 8.363, 0.593], [7.453, 5.784, 7.606], [3.864, 9.545, 0.874], [6.393, 8.544, 2.892], [5.059, 3.712, 7.381], [3.261, 7.731, 3.148], [7.279, 5.905, 1.256], [3.102, 1.859, 6.226]], "O": [[0.716, 1.712, 0.974], [0.59, 4.199, 5.687], [7.023, 7.377, 10.585], [3.093, 3.616, 7.132], [2.991, 7.163, 6.925], [0.715, 0.408, 9.218], [1.591, 7.23, 4.381], [9.569, 2.58, 4.516], [10.52, 9.45, 0.673], [8.956, 9.559, 9.551], [0.634, 6.288, 7.029], [3.422, 0.3, 10.093], [4.526, 6.884, 4.477], [9.086, 4.617, 7.474], [3.192, 5.082, 9.334], [4.526, 1.551, 4.931], [7.517, 8.599, 4.577], [0.873, 4.779, 0.688], [1.213, 2.773, 3.294], [9.393, 2.659, 10.019], [8.125, 9.325, 7.148], [2.162, 8.688, 1.704], [0.76, 0.02, 2.929], [0.232, 5.63, 2.922], [7.136, 6.447, 5.856], [3.05, 1.039, 2.213], [10.371, 8.268, 2.864], [5.663, 0.619, 0.697], [7.246, 3.761, 0.458], [7.352, 6.722, 3.045], [5.171, 1.745, 7.356], [5.347, 4.849, 2.941], [5.912, 6.974, 8.214], [2.581, 0.596, 7.561], [4.591, 9.184, 2.714], [6.628, 4.239, 8.58], [2.336, 2.516, 9.482], [5.037, 2.729, 9.868], [3.037, 4.734, 4.207], [8.736, 0.141, 5.052], [6.475, 0.772, 3.176], [7.21, 2.187, 5.797], [8.274, 1.353, 1.212], [0.764, 8.96, 7.306], [6.268, 9.446, 9.074], [5.398, 5.204, 0.335], [7.531, 9.543, 1.63], [1.523, 7.563, 9.255], [1.264, 1.594, 5.556], [3.501, 3.616, 1.477], [5.14, 4.819, 5.826], [4.408, 8.038, 10.292], [6.174, 10.391, 5.865], [9.491, 6.774, 4.775], [7.472, 0.959, 8.68], [3.326, 6.171, 1.714], [9.223, 6.356, 0.877], [9.33, 3.864, 1.786], [0.809, 4.079, 8.389], [9.571, 1.665, 6.984]], "Si": [[4.377, 4.938, 1.614], [7.881, 6.964, 4.561], [2.284, 0.864, 9.096], [8.571, 2.883, 0.759], [0.12, 7.027, 3.81], [5.996, 3.965, 10.054], [4.583, 5.243, 4.37], [7.748, 10.018, 8.592], [0.51, 2.778, 4.802], [5.787, 1.327, 5.919], [1.47, 1.377, 2.354], [0.708, 9.279, 2.043], [10.639, 4.797, 7.146], [5.85, 7.878, 9.572], [10.199, 5.244, 1.468], [8.759, 1.675, 5.58], [2.471, 3.924, 8.566], [7.655, 9.765, 5.664], [1.58, 7.585, 7.616], [6.941, 0.401, 1.706]]}}, "run_times": ["melt and quench on the learned potential PET-MAD-S 1.6 (with VASP's single points, to correct its pressure), 5 runs (98 atoms): 5,030 to 7,234 s each on 4 vCPUs (AMD EPYC).", "r²SCAN+rVV10 relaxation in VASP, 6 runs (98 to 100 atoms): 209 to 387 s each on 16 vCPUs (AMD EPYC, Intel Xeon).", "r²SCAN response to a field in VASP, 4 runs (98 to 100 atoms): 460 to 897 s each on 16 vCPUs (AMD EPYC).", "r²SCAN response to a field in VASP (again, by damped steps, as the Born charges had missed their sum rule) (98 atoms): 1,022 s on 16 vCPUs (AMD EPYC).", "r²SCAN+rVV10 force constants in VASP, 4 runs (98 to 100 atoms): 351 to 596 s each on 16 vCPUs (AMD EPYC).", "r²SCAN+rVV10 elastic constants in VASP, 6 runs (98 to 100 atoms): 483 to 2,092 s each on 16 vCPUs (AMD EPYC, Intel Xeon).", "HSE06 levels in VASP, 4 runs (98 to 100 atoms): 81 to 159 s each on 16 vCPUs (AMD EPYC, Intel Xeon).", "r²SCAN optical spectrum in VASP, 4 runs (98 to 100 atoms): 279 to 637 s each on 16 vCPUs (AMD EPYC, Intel Xeon).", "melt and quench on the learned potential PET-MAD-S 1.6 (100 atoms): 4,857 s on 4 vCPUs (AMD EPYC)."]}